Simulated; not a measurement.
{"formula": "Ca4(CN2)N2", "space_group": "Pnma", "property": "lattice thermal conductivity", "of": {"temperature_K": 300}, "method": {"name": "the phonons' Boltzmann equation with three-phonon, four-phonon and isotope scattering, and wave-like tunnelling between branches, on forces from r²SCAN", "program": "The DFT code, and phono3py 4.13, with our own scripts for the force constants, the four-phonon rates and the isotopes' scattering", "known_error": "In our test of r²SCAN near 300 K on 44 crystals that are bonded in three dimensions, it lay typically 13% above single crystals' measured values and 50% above polycrystals', and one in ten was off by a factor of 2. Our first tests had four-phonon rates from the quartic constants alone. With this record's method, on r²SCAN's or r²SCAN+rVV10's forces from the DFT code, 68 crystals' conductivities near 300 K lay a median of 12% above their measured values, and missed them by a factor of 1.3 on average. Most of those have no molecular ion."}, "notes": ["The crystal is taken as perfectly ordered, and any mixing of its elements on one kind of site, as in a solid solution, would usually lower the conductivity, and greatly if their masses differ widely.", "The conductivity is a mean over directions, for the perfect lattice as it is at 0 K, whether or not that survives to this temperature.", "The force constants were fitted to the forces in 40 randomly displaced supercells, with Born charges found by perturbation theory with r²SCAN.", "The strongest bonds set the cubic forces' share, which says little of a loosely held atom.", "The carriers' medians are weighted by the heat that each mode carries, and that of the free path needn't be the product of the other two. These medians follow whichever modes still carry the heat, so more scattering can raise them.", "The carriers' speed along a direction is only its part that way, and the figures that name no direction are of the mean.", "Branches are counted from the lowest at each wavevector.", "The phonons' mesh has 117 wavevectors, and a listed mode's share of the heat is that of all its equivalent wavevectors together. The modes nearest Γ also stand for the longer waves that the mesh misses, so their shares, and those of the lowest frequencies, depend on the mesh.", "Tunnelling between branches is in the conductivity, and is left out of the shares of the heat and of the medians.", "The grains' walls are taken to scatter every phonon. The values by axis within one grain have the bulk crystal's tunnelling.", "An element's sites are numbered in the order in which the structure lists them.", "Wavevectors q are in the reciprocal axes of the conventional cell.", "The remaining notes are on the crystal's structure and ground state.", "The gap in r²SCAN is typically 20 to 30% too narrow, by our tests."], "values": {"conductivity_W_per_m_K": 3.4, "conductivity_by_axis_W_per_m_K": {"a": 2.1, "b": 6.2, "c": 1.9}, "isotopically_pure_conductivity_W_per_m_K": 3.4, "conductivity_in_100_nm_grains_W_per_m_K": 3.0, "conductivity_by_axis_within_one_100_nm_grain_W_per_m_K": {"a": 1.8, "b": 5.5, "c": 1.6}, "frequency_below_which_heat_is_carried_in_100_nm_grains_cm-1": {"50%": 111, "90%": 241}, "percent_of_heat_by_the_lowest_three_branches_in_100_nm_grains": 30, "lattice_thermal_diffusivity_mm2_per_s": 1.7, "isochoric_heat_capacity_MJ_per_m3_K": 2.06, "heat_carriers": {"median_free_path_nm": 7.5, "median_speed_km_per_s": 2.9, "median_lifetime_ps": 2.4, "percent_of_heat_capacity_that_carries_half_the_heat": 2.4}, "heat_carriers_along_the_best_direction": {"median_speed_km_per_s": 2.3, "median_lifetime_ps": 2.0, "percent_of_heat_capacity_that_carries_half_the_heat": 3.9}, "heat_carriers_along_the_worst_direction": {"median_speed_km_per_s": 2.4, "median_lifetime_ps": 6.2, "percent_of_heat_capacity_that_carries_half_the_heat": 0.24}, "frequency_below_which_heat_is_carried_cm-1": {"50%": 92, "90%": 231}, "percent_of_heat_by_frequency_cm-1": {"0 to 50": 19, "50 to 100": 33, "100 to 150": 18, "150 to 200": 15, "200 to 250": 8, "250 to 300": 2, "300 to 350": 0, "over 350": 5}, "percent_of_heat_by_branch": {"1": 14, "2": 15, "3": 7, "4": 4, "5": 7, "6": 5, "7 to 108": 48}, "modes_that_carry_the_most_heat": [{"branch": 3, "at": "q = (0, 1/13, 0)", "equivalent_wavevectors": 2, "frequency_cm-1": 52, "speed_km_per_s": 7.0, "lifetime_ps": 9.5, "percent_of_heat": 3.0}, {"branch": 2, "at": "q = (1/3, 1/13, 0)", "equivalent_wavevectors": 4, "frequency_cm-1": 53, "speed_km_per_s": 4.5, "lifetime_ps": 9.2, "percent_of_heat": 2.9}, {"branch": 1, "at": "q = (0, 1/13, 0)", "equivalent_wavevectors": 2, "frequency_cm-1": 23, "speed_km_per_s": 3.5, "lifetime_ps": 35, "percent_of_heat": 2.8}, {"branch": 6, "at": "q = (1/3, 0, 0)", "equivalent_wavevectors": 2, "frequency_cm-1": 75, "speed_km_per_s": 6.3, "lifetime_ps": 6.0, "percent_of_heat": 2.5}, {"branch": 2, "at": "q = (1/3, 1/13, 1/3)", "equivalent_wavevectors": 8, "frequency_cm-1": 58, "speed_km_per_s": 3.5, "lifetime_ps": 7.3, "percent_of_heat": 2.4}, {"branch": 5, "at": "q = (0, 1/13, 1/3)", "equivalent_wavevectors": 4, "frequency_cm-1": 65, "speed_km_per_s": 5.6, "lifetime_ps": 5.6, "percent_of_heat": 2.4}, {"branch": 2, "at": "q = (0, 1/13, 1/3)", "equivalent_wavevectors": 4, "frequency_cm-1": 38, "speed_km_per_s": 3.5, "lifetime_ps": 14, "percent_of_heat": 2.3}, {"branch": 9, "at": "q = (1/3, 0, 1/3)", "equivalent_wavevectors": 4, "frequency_cm-1": 87, "speed_km_per_s": 5.8, "lifetime_ps": 4.3, "percent_of_heat": 2.3}], "heat_capacity_weighted_anharmonic_linewidth_percent_of_frequency": 2.4, "cubic_forces_at_classical_thermal_displacements_percent_of_harmonic": 17, "four_phonon_percent_of_heat_carrying_phonons_scattering": 14, "tunnelling_percent_of_conductivity": 16}, "structure": {"cell": {"a": 11.414, "b": 3.555, "c": 13.841}, "sites": [["Ca", "4c", 0.1133, 0.25, 0.1718], ["Ca", "4c", 0.1403, 0.25, 0.7605], ["Ca", "4c", 0.3764, 0.25, 0.8845], ["Ca", "4c", 0.3797, 0.25, 0.46], ["C", "4c", 0.3603, 0.25, 0.0873], ["N", "4c", 0.2332, 0.25, 0.3154], ["N", "4c", 0.2672, 0.25, 0.0423], ["N", "4c", 0.4543, 0.25, 0.1318], ["N", "4c", 0.5003, 0.25, 0.6167]], "relaxed_in": "r²SCAN", "starting_structure": "a calculated one from the Materials Project"}, "ground_state": {"method": "r²SCAN", "program": "dft", "energy_above_hull_meV_per_atom": 0, "magnetic_order": "none"}, "notes_on_the_results": {"notes": ["The isotopes' scattering is by Tamura's formula, with each atom's density of modes from our own sum over 9,259 wavevectors, in place of phono3py's widths.", "The four-phonon rates are our own sum of the golden rule. Beside the quartic constants, their amplitude has the cubic ones in second order, which cancel much of the quartic term where stiff bonds swing.", "Resonances, which the three-phonon rates already count, are subtracted from the four-phonon ones, and a rate that then falls below zero is set to zero.", "The conductivity along a and c may not be converged, since the mesh of phonons has no more wavevectors along a and c than the coarser one that checks it.", "The conductivity would be 17% higher without four-phonon scattering, and 5% lower in the relaxation-time approximation.", "Our own correction for the longest sound waves, which phono3py's mesh samples poorly, gives 11% of the conductivity.", "Tunnelling isn't calculated again for the mean values without four-phonon scattering, with one isotope of each element and in grains, but is held at 0.56 W/(m K).", "By the fitted force constants, the lowest optical mode at Γ is 62 cm⁻¹, with 79% of its kinetic energy on Ca (34% on Ca1 and 19% on Ca2) and 17% on N; and the lowest mode of the waves that double the cell, at q = (0, 0, 1/2), is 37 cm⁻¹, moving the atoms mostly along b, with 69% of its kinetic energy on Ca (19% on Ca3 and 18% on Ca2) and 27% on N. Under 40 cm⁻¹ the fit can be off by tens of cm⁻¹, and can hide a weak instability.", "A separate calculation of its harmonic spectrum, by frozen waves, found no imaginary mode at its own wavevectors."]}, "run_times": {"this_property": ["Drawing of randomly displaced supercells: 2 s on 4 vCPUs (Intel Xeon).", "r²SCAN single point, 44 runs: from 11 s (108 atoms, 2 k-points) to 56 s (180 atoms, 4 k-points) on 16 vCPUs, summing to 18 min.", "r²SCAN DFPT permittivity and Born charges with their ground state (36 atoms, 28 k-points, further k-points of its own for the field's response): 58 s on 16 vCPUs (AMD EPYC).", "phono3py and our own script, phonon Boltzmann transport with three-phonon scattering and randomly sampled four-phonon processes, after a fit of force constants to given forces (36 atoms, 117 three-phonon q-points): 39 min on 16 vCPUs (AMD EPYC).", "Together these used 15 vCPU-hours."]}}